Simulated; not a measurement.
{"material": "YAg on AlGaN₂(10-10)", "family": "contacts to nitride semiconductors", "design": {"semiconductor": "AlGaN2", "face": "(10-10)", "contact": "YAg"}, "name": "YAg on AlGaN₂(10-10)", "semiconductor": "AlGaN2", "semiconductor_face": "(10-10)", "contact": "YAg", "contact_structure": "relaxed from COD 1509564", "contact_space_group": "Pm-3m", "spin": "none, so any magnetic order is left out", "terminating_element": null, "segregated_element": null, "method": "Periodic cells of alternating semiconductor and contact, each with two interfaces and its own orientation of the contact, which takes the strain. The learned potential PET-MAD chose each cell's endings and arrangement. Our DFT code then relaxed all but the semiconductor's middle in r²SCAN (PAW, 480 eV). A barrier joins r²SCAN's Fermi level to the bulk's HSE06 band edges through the electrostatic potential in that middle, with spin–orbit coupling in the valence edge. It is the named face's, and the interface energy is the mean of that face's and the opposite one's. The interface energy is against the bulk semiconductor and the strained contact, whose strain energy is the learned potential's, at the chemical potentials given, which are in the middle of any range that is left free, and against the pure element for any added atoms. That with no reservoir has each cell at the potentials that favour it least, of those that the two crystals allow with the difference between the two mixed elements held as given. A relaxation has settled once its forces are under 0.12 eV/Å and the next step promises under 0.03 eV, or once they are under 0.35 eV/Å and two steps have gained under 0.03 eV.", "check_against_measurements": {"summary": "This method failed its comparison with measurements on such contacts. Against published electron barriers of 13 contacts on GaN and AlN, it was 1.16 eV off (root mean square), though studies of n-type and p-type layers differ by more than that among themselves. Within one study, the difference between two contacts was 1.00 eV off, which is worse than the 0.42 eV of predicting none. AlGaN₂, BN, most compounds and interface energies are unchecked. That comparison came before the search was made to favour stoichiometric faces, and a rerun of most of its cases was still worse than predicting none. The calculated gaps of GaN and AlN are 3.15 and 5.61 eV, against a measured 3.43 (Liu et al., MRS Proceedings) and 6.02 (Physical Review B 82, 075208, 2010). So these values are this method's, and aren't known to be a real contact's.", "properties": {}}, "notes": ["this face is nonpolar, but the ordered crystal's two sides differ, so the barrier is one side's, and is rough, as the potential's slope in the semiconductor's middle is followed in a straight line to the face", "every interface is clean and at 0 K; the search lets the outer 3 to 4 Å of each crystal mix, which for a reactive metal can take up most or all of the contact, as that may be only 11 Å thick", "the search is short and can miss the lowest arrangement, and the barriers have no image lowering or band bending", "the k-mesh is shifted to leave out the zone's centre, so states at a band's very edge aren't sampled; a negative barrier means that the Fermi level lies in the band, and its size is rough", "VASP supplied the band edges' small steps from the k-mesh to the true extrema, and the spin–orbit shift", "the two mixed elements' chemical potentials differ as the energies of formation of AlN and GaN do, or as nearly as the contact allows", "in choosing the cells, any more or less N than a stoichiometric face has was priced at whichever end of the semiconductor's range of chemical potentials favours it least", "AlGaN₂ is an ordered crystal, which stands for the alloy with equal parts"], "caution": "Some of these results are doubtful; see the notes after them.", "electron_barrier_eV": 2.09, "hole_barrier_eV": 2.1, "hse06_band_gap_eV": 4.18, "interface_energy_J_per_m2": -0.3, "interface_energy_with_no_reservoir_J_per_m2": -0.02, "values_are": "means over the cells", "cells_without_a_result": 0, "barrier_standard_error_eV": 0.27, "barrier_standard_error_is": "from the 0.27 eV by which such a contact's cells usually scatter", "chemical_potentials_against_the_elements_eV": {"Al": -2.6, "Ga": -0.65, "N": -0.65, "Y": -0.34, "Ag": -0.34}, "cells": [{"contact_face": "(111)", "contact_strains_percent": [6.3, -0.5], "area_angstrom2": 48.1, "formula": "Ag12Al27Ga30N58Y15", "electron_barrier_eV": 2.09, "hole_barrier_eV": 2.1, "interface_energy_J_per_m2": -0.3, "rough_electron_barrier_at_the_opposite_face_eV": 1.82, "k_mesh": [6, 4, 1], "largest_force_eV_per_angstrom": 0.099, "relaxation_settled": true, "thickest_mixed_layer_angstrom": 2.9, "contact_atoms": 27, "contact_atoms_over_3.6_angstrom_from_the_semiconductors": 10, "structure_from_the_learned_potential": {"lattice_angstrom": [[0.0, 5.098, 0.0], [-9.436, 0.0, 0.0], [0.462, 2.624, 40.128]], "species": ["Ag", "Ag", "Ag", "Y", "Ga", "Ag", "Y", "Y", "N", "Y", "Ga", "Ga", "Ga", "N", "N", "N", "N", "N", "N", "Al", "Al", "Al", "Ga", "Ga", "N", "N", "N", "Ga", "N", "Al", "N", "Al", "Al", "N", "N", "N", "N", "Ga", "Ga", "Ga", "Al", "N", "Al", "N", "Al", "N", "Ga", "N", "Ga", "N", "Ga", "N", "Al", "N", "Al", "N", "Al", "N", "Ga", "N", "Ga", "N", "Ga", "N", "Al", "N", "Al", "N", "Al", "N", "Ga", "N", "Ga", "N", "Ga", "N", "Al", "N", "Al", "N", "Al", "N", "Ga", "N", "Ga", "N", "Ga", "N", "Al", "N", "Al", "N", "Al", "N", "Ga", "N", "Ga", "N", "Ga", "N", "N", "Al", "Al", "Al", "N", "N", "N", "Ga", "Ga", "N", "Ga", "N", "Al", "N", "N", "Al", "N", "Al", "N", "Ga", "N", "N", "Y", "Y", "Y", "Ga", "Y", "Ag", "Ag", "Y", "Ag", "Ag", "Y", "Y", "Ag", "Ag", "Y", "Y", "Ag", "Ag", "Y", "Y"], "cartesian_positions_angstrom": [[-1.301, 2.933, -18.166], [-6.251, 0.246, -17.247], [-3.236, 5.012, -17.264], [-7.866, 2.818, -16.658], [-2.524, 2.257, -16.094], [-5.012, 3.019, -15.721], [-4.691, 0.43, -14.475], [-1.566, 4.845, -14.483], [-8.123, 2.95, -14.408], [-7.859, 0.194, -14.385], [-6.332, 2.685, -13.319], [-2.786, 2.494, -13.178], [-0.15, 2.497, -13.174], [-3.07, 0.585, -13.094], [-0.084, 0.562, -13.079], [-6.28, 0.744, -13.057], [-6.307, 3.259, -11.455], [-3.135, 3.197, -11.39], [-9.439, 3.195, -11.36], [-6.29, 0.055, -11.325], [-3.136, 5.096, -11.322], [-0.011, 5.091, -11.303], [-4.731, 2.547, -10.503], [-7.855, 2.546, -10.466], [-4.712, 0.586, -10.43], [-7.868, 0.587, -10.419], [-1.577, 0.569, -10.398], [-1.568, 2.528, -10.409], [-4.723, 3.207, -8.673], [-4.719, 5.105, -8.616], [-7.858, 3.21, -8.648], [-7.862, 5.106, -8.607], [-1.575, 5.101, -8.59], [-1.575, 3.208, -8.616], [-6.288, 0.582, -7.713], [-3.153, 0.58, -7.708], [-9.434, 0.58, -7.706], [-6.286, 2.546, -7.728], [-3.159, 2.544, -7.722], [-9.428, 2.543, -7.716], [-6.289, 0.008, -5.896], [-6.29, 3.21, -5.914], [-3.147, 0.008, -5.893], [-3.148, 3.21, -5.91], [-9.434, 0.008, -5.891], [-9.435, 3.211, -5.906], [-7.864, 2.55, -4.994], [-7.864, 0.584, -4.994], [-4.718, 2.55, -4.994], [-4.718, 0.584, -4.994], [-1.573, 2.55, -4.994], [-1.573, 0.584, -4.994], [-4.718, 0.012, -3.178], [-4.718, 3.217, -3.178], [-1.573, 0.012, -3.178], [-1.573, 3.217, -3.178], [-7.864, 0.012, -3.178], [-7.864, 3.217, -3.178], [-6.291, 2.55, -2.27], [-6.291, 0.584, -2.27], [-3.145, 2.55, -2.27], [-3.145, 0.584, -2.27], [-9.436, 2.55, -2.27], [-9.436, 0.584, -2.27], [-3.145, 0.012, -0.454], [-3.145, 3.217, -0.454], [-9.436, 0.012, -0.454], [-9.436, 3.217, -0.454], [-6.291, 0.012, -0.454], [-6.291, 3.217, -0.454], [-4.718, 2.55, 0.454], [-4.718, 0.584, 0.454], [-1.573, 2.55, 0.454], [-1.573, 0.584, 0.454], [-7.864, 2.55, 0.454], [-7.864, 0.584, 0.454], [-1.573, 0.012, 2.27], [-1.573, 3.217, 2.27], [-7.864, 0.012, 2.27], [-7.864, 3.217, 2.27], [-4.718, 0.012, 2.27], [-4.718, 3.217, 2.27], [-3.145, 2.55, 3.178], [-3.145, 0.584, 3.178], [-9.436, 2.55, 3.178], [-9.436, 0.584, 3.178], [-6.291, 2.55, 3.178], [-6.291, 0.584, 3.178], [-9.436, 0.012, 4.994], [-9.436, 3.217, 4.994], [-6.291, 0.012, 4.994], [-6.291, 3.217, 4.994], [-3.145, 0.012, 4.994], [-3.145, 3.217, 4.994], [-1.572, 2.55, 5.874], [-1.576, 0.59, 5.895], [-7.858, 2.554, 5.9], [-7.854, 0.588, 5.911], [-4.724, 2.555, 5.905], [-4.727, 0.587, 5.923], [-1.569, 3.22, 7.677], [-1.581, 5.111, 7.697], [-7.83, 5.111, 7.722], [-4.741, 5.11, 7.744], [-4.738, 3.214, 7.731], [-7.845, 3.218, 7.723], [-9.416, 0.602, 8.571], [-0.002, 2.56, 8.585], [-3.134, 2.555, 8.575], [-3.164, 0.598, 8.621], [-6.299, 2.556, 8.68], [-6.294, 0.584, 8.742], [-9.417, 5.108, 10.331], [-0.054, 3.242, 10.385], [-3.041, 3.253, 10.353], [-3.129, 5.114, 10.428], [-6.316, 3.214, 10.484], [-6.305, 5.096, 10.604], [-1.542, 0.634, 11.189], [-1.567, 2.588, 11.35], [-7.972, 0.39, 11.58], [-4.644, 0.338, 11.636], [-4.61, 2.692, 11.7], [-7.949, 2.734, 11.844], [-0.846, 0.227, 13.187], [-7.483, 0.224, 14.038], [-4.443, 0.221, 13.981], [-6.165, 2.79, 14.355], [-2.341, 2.808, 14.097], [-9.092, 2.806, 15.541], [-1.848, 5.342, 15.942], [-5.899, 2.84, 16.986], [-7.156, 5.38, 17.23], [-3.03, 2.786, 17.053], [-8.6, 2.829, 18.54], [-4.23, 5.33, 18.377], [-5.825, 2.784, 19.826], [-1.018, 5.364, 18.899], [-7.713, 5.423, 20.265], [-2.594, 2.735, 20.058], [-3.933, 5.219, 21.478], [-9.099, 2.961, 21.529]]}, "structure_relaxed_in_r2scan": {"lattice_angstrom": [[0.0, 5.098, 0.0], [-9.436, 0.0, 0.0], [0.574, 2.653, 40.221]], "species": ["Ag", "Ag", "Ag", "Y", "Ga", "Ag", "Y", "Y", "N", "Y", "Ga", "Ga", "Ga", "N", "N", "N", "N", "N", "N", "Al", "Al", "Al", "Ga", "Ga", "N", "N", "N", "Ga", "N", "Al", "N", "Al", "Al", "N", "N", "N", "N", "Ga", "Ga", "Ga", "Al", "N", "Al", "N", "Al", "N", "Ga", "N", "Ga", "N", "Ga", "N", "Al", "N", "Al", "N", "Al", "N", "Ga", "N", "Ga", "N", "Ga", "N", "Al", "N", "Al", "N", "Al", "N", "Ga", "N", "Ga", "N", "Ga", "N", "Al", "N", "Al", "N", "Al", "N", "Ga", "N", "Ga", "N", "Ga", "N", "Al", "N", "Al", "N", "Al", "N", "Ga", "N", "Ga", "N", "Ga", "N", "N", "Al", "Al", "Al", "N", "N", "N", "Ga", "Ga", "N", "Ga", "N", "Al", "N", "N", "Al", "N", "Al", "N", "Ga", "N", "N", "Y", "Y", "Y", "Ga", "Y", "Ag", "Ag", "Y", "Ag", "Ag", "Y", "Y", "Ag", "Ag", "Y", "Y", "Ag", "Ag", "Y", "Y"], "cartesian_positions_angstrom": [[-1.428, 2.899, -18.176], [-6.28, 0.26, -17.25], [-3.298, 5.047, -17.319], [-7.988, 2.812, -16.625], [-2.62, 2.323, -16.085], [-5.117, 2.984, -15.718], [-4.67, 0.383, -14.451], [-1.523, 4.896, -14.512], [-8.135, 2.936, -14.367], [-7.831, 0.216, -14.363], [-6.321, 2.696, -13.318], [-2.809, 2.523, -13.227], [-0.152, 2.494, -13.146], [-3.032, 0.596, -13.099], [-0.051, 0.556, -13.061], [-6.252, 0.748, -13.031], [-6.303, 3.262, -11.437], [-3.123, 3.206, -11.406], [-9.433, 3.198, -11.339], [-6.278, 0.054, -11.31], [-3.12, 5.105, -11.329], [-0.002, 5.091, -11.294], [-4.718, 2.553, -10.515], [-7.844, 2.546, -10.465], [-4.695, 0.595, -10.424], [-7.858, 0.591, -10.406], [-1.568, 0.579, -10.392], [-1.57, 2.535, -10.418], [-4.716, 3.21, -8.675], [-4.71, 5.108, -8.619], [-7.854, 3.211, -8.642], [-7.857, 5.107, -8.605], [-1.571, 5.104, -8.592], [-1.573, 3.21, -8.616], [-6.281, 0.585, -7.712], [-3.147, 0.584, -7.704], [-9.43, 0.583, -7.703], [-6.28, 2.548, -7.731], [-3.156, 2.545, -7.724], [-9.426, 2.544, -7.718], [-6.289, 0.009, -5.898], [-6.289, 3.211, -5.913], [-3.147, 0.008, -5.893], [-3.148, 3.211, -5.909], [-9.435, 0.008, -5.892], [-9.435, 3.212, -5.905], [-7.864, 2.55, -4.994], [-7.864, 0.584, -4.994], [-4.718, 2.55, -4.994], [-4.718, 0.584, -4.994], [-1.573, 2.55, -4.994], [-1.573, 0.584, -4.994], [-4.718, 0.012, -3.178], [-4.718, 3.217, -3.178], [-1.573, 0.012, -3.178], [-1.573, 3.217, -3.178], [-7.864, 0.012, -3.178], [-7.864, 3.217, -3.178], [-6.291, 2.55, -2.27], [-6.291, 0.584, -2.27], [-3.145, 2.55, -2.27], [-3.145, 0.584, -2.27], [-9.436, 2.55, -2.27], [-9.436, 0.584, -2.27], [-3.145, 0.012, -0.454], [-3.145, 3.217, -0.454], [-9.436, 0.012, -0.454], [-9.436, 3.217, -0.454], [-6.291, 0.012, -0.454], [-6.291, 3.217, -0.454], [-4.718, 2.55, 0.454], [-4.718, 0.584, 0.454], [-1.573, 2.55, 0.454], [-1.573, 0.584, 0.454], [-7.864, 2.55, 0.454], [-7.864, 0.584, 0.454], [-1.573, 0.012, 2.27], [-1.573, 3.217, 2.27], [-7.864, 0.012, 2.27], [-7.864, 3.217, 2.27], [-4.718, 0.012, 2.27], [-4.718, 3.217, 2.27], [-3.145, 2.55, 3.178], [-3.145, 0.584, 3.178], [-9.436, 2.55, 3.178], [-9.436, 0.584, 3.178], [-6.291, 2.55, 3.178], [-6.291, 0.584, 3.178], [-9.436, 0.012, 4.994], [-9.436, 3.217, 4.994], [-6.291, 0.012, 4.994], [-6.291, 3.217, 4.994], [-3.145, 0.012, 4.994], [-3.145, 3.217, 4.994], [-1.573, 2.545, 5.874], [-1.579, 0.589, 5.883], [-7.86, 2.552, 5.901], [-7.854, 0.589, 5.9], [-4.722, 2.551, 5.908], [-4.725, 0.585, 5.919], [-1.578, 3.214, 7.669], [-1.594, 5.102, 7.684], [-7.838, 5.109, 7.712], [-4.741, 5.106, 7.745], [-4.733, 3.211, 7.73], [-7.853, 3.216, 7.719], [-9.437, 0.598, 8.529], [-0.013, 2.548, 8.581], [-3.133, 2.542, 8.583], [-3.162, 0.587, 8.621], [-6.301, 2.55, 8.668], [-6.297, 0.584, 8.713], [-9.439, 5.104, 10.286], [-0.069, 3.234, 10.368], [-3.029, 3.236, 10.36], [-3.118, 5.105, 10.438], [-6.303, 3.219, 10.466], [-6.34, 5.104, 10.578], [-1.542, 0.608, 11.225], [-1.557, 2.57, 11.38], [-8.021, 0.426, 11.455], [-4.652, 0.344, 11.603], [-4.608, 2.692, 11.686], [-7.938, 2.7, 11.789], [-0.552, 0.235, 13.133], [-7.269, 0.162, 14.578], [-4.301, 0.204, 13.914], [-6.127, 2.724, 14.385], [-2.212, 2.818, 14.111], [-9.089, 2.826, 15.661], [-1.801, 5.351, 15.858], [-5.983, 2.977, 17.014], [-7.168, 5.47, 17.564], [-3.054, 2.788, 17.038], [-8.659, 2.879, 18.687], [-4.15, 5.309, 18.516], [-5.864, 2.812, 19.913], [-1.081, 5.384, 18.983], [-7.779, 5.448, 20.462], [-2.711, 2.787, 20.07], [-4.014, 5.273, 21.578], [-9.09, 2.958, 21.656]]}}], "notes_on_the_results": {"notes": ["in its cell the two crystals have mixed, so the interface isn't abrupt: the barrier there is that of the mixed layer found, and not of the contact's own crystal and face, and the interface energy includes the heat of that reaction, as far as this thin cell and short search let it go", "the search could add or remove atoms at the chemical potentials given, as if from a reservoir, and the interface energy includes what that gained; had the two crystals been their only source, with pure elements left over or the alloy's proportions shifted, the same cells would give −0.02 J/m², or less if those elements reacted in turn"]}, "run_times": ["structure search with the learned potential PET-MAD (142 atoms): 352 s on 16 vCPUs (Intel Xeon).", "r²SCAN relaxation in our DFT code (142 atoms): 214 s on 16 vCPUs (Intel Xeon).", "r²SCAN single point in our DFT code (142 atoms): 989 s on 16 vCPUs (Intel Xeon)."]}